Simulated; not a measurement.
{"formula": "Fe2RhPt", "space_group": "Cmmm", "property": "orbital make-up of the electronic states", "method": {"name": "r²SCAN, with Löwdin's projections of the states", "program": "our DFT code", "known_error": "In our tests on 61 crystals, our DFT code and VASP agreed within 0.05 eV on a centre and 1 point on a share nine times in ten, but another choice of orbitals often changes a share by 10 to 60% of itself, and typically moves a centre by 0.1 eV, or by 0.3 for an early metal's d and 0.7 for a metal's p."}, "notes": ["Our DFT code projects the states on free atoms' orbitals, made orthogonal by Löwdin's method, and our own script averages over energy, so counts and shares are approximate.", "A shell's centre is the mean energy of the middle 80% of its filled states, over all its element's atoms, and its marks are the means around their 10% and 90% points. Its count includes its share of the bonds, so a formally empty shell has one too.", "Energies are from the Fermi level, and states are counted down to −12 eV. A shell may have gaps between its marks, so its centre is a mean and needn't be a level. Weight in a distant band can pull a mark far out, and the centre too.", "Densities of states are of both spins, and are converged to about 5%, except beside narrow peaks and in dips. Those at the Fermi level are averaged over about 0.1 eV, so beside a steep edge they take in its tail.", "The rest of the states lies in shells that aren't named, such as most elements' outer s, or in no orbital, as between the atoms. Most metals' empty p shells aren't projected on, so their neighbours' counts and shares take in part of that weight.", "These states are calculated without spin–orbit coupling, which would split Pt 5d.", "The remaining notes are on the crystal's structure and ground state.", "r²SCAN puts the magnetic metals Cr, Fe and Co too low in energy beside many of their compounds, so one that has been made can seem unstable, most of all where that element is among its competing phases.", "r²SCAN can give a metal moments that are too large, or that the real one lacks, and can choose the wrong order."], "values": {"filled_shells": {"Fe 3d": {"electrons_per_atom": 6.4, "centre_eV": -3.78, "lower_mark_eV": -5.7, "upper_mark_eV": -1.2}, "Rh 4d": {"electrons_per_atom": 8.4, "centre_eV": -2.79, "lower_mark_eV": -5.4, "upper_mark_eV": -1.0}, "Pt 5d": {"electrons_per_atom": 9.0, "centre_eV": -4.24, "lower_mark_eV": -6.2, "upper_mark_eV": -1.8}}, "states_at_the_fermi_level_per_eV_per_atom": 0.54, "mean_states_per_eV_per_atom_in_ranges_from_the_fermi_level": {"−1.5 to 0 eV": 0.82, "−0.3 to 0 eV": 0.51, "0 to 0.3 eV": 0.53, "0 to 1.5 eV": 1.26}, "shares_at_the_fermi_level_percent": {"Fe 3d": 55, "Rh 4d": 19, "Pt 5d": 12, "the rest": 14}, "states_at_the_fermi_level_per_eV_per_atom_of_its_element": {"Fe 3d": 0.59, "Rh 4d": 0.41, "Pt 5d": 0.25}}, "structure": {"cell": {"a": 5.584, "b": 6.949, "c": 2.791}, "sites": [["Fe", "4e", 0.25, 0.25, 0], ["Rh", "2c", 0.5, 0, 0.5], ["Pt", "2d", 0, 0, 0.5]], "relaxed_in": "r²SCAN", "starting_structure": "a calculated one from the Alexandria database"}, "ground_state": {"method": "r²SCAN", "program": "our DFT code", "energy_above_hull_meV_per_atom": 33, "magnetic_order": "antiferromagnetic"}, "notes_on_the_results": {"notes": ["Within 1.5 eV of the Fermi level the density of states, per eV and atom and averaged over about 0.1 eV, is highest (2.26) at +1.20 eV. It stays above half of that from +0.63 to +1.38 eV. Within 1.5 eV of the Fermi level it is lowest (0.48) at −0.35 eV."]}, "run_times": {"this_property": ["Our DFT code, r²SCAN single point with density of states (8 atoms, 448 k-points, 2,700-point k-mesh for the density of states, spin-polarised): 79 s on 16 vCPUs (Intel Xeon)."]}}